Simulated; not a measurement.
{"formula": "TlMnSeF2", "space_group": "P4/mmm", "property": "optical response and colour of a metal", "method": {"name": "r²SCAN", "program": "dft", "known_error": "In our tests on 21 metals, its reflectance near 633 nm missed the measured one by 4 percentage points in the median, but by 19 to 28 in copper, TiN and AuAl₂, and in an earlier test by 38 in VN."}, "notes": ["The spectrum is that of independent particles, without local fields or spin–orbit coupling. The free electrons' damping isn't calculated, but taken as 0.1 eV. The transitions between bands are smeared by 0.1 eV, and their lifetimes, which would smooth peaks and dips, are left out.", "A reflectance is a flat surface's at normal incidence, and the colour is that of its mirror reflection in daylight. They and ε are means over polarisations. The film is free-standing and has that mean ε, and the sunlight is AM1.5G. The sphere is far smaller than the wavelength, and a value for a range is a mean over photon energy. The dip is the lowest clear local minimum from 390 to 750 nm, and its place is only rough.", "These are the figures of the magnetic order that is given, and can change much with that order. The plasma energy and colour can be far off if the moments are false.", "The lowest plasmon is taken as the first energy at which ε₁ rises through zero with an ε₂ under 2, or under 5 if that zero is sharp. The strongest peak of energy loss can lie far higher.", "The remaining notes are on the crystal's structure and ground state.", "Without a U, r²SCAN can turn an insulating oxide or halide with moments into a metal.", "r²SCAN can give a metal moments that are too large, or that the real one lacks, and can choose the wrong order."], "caution": "The crystal's structure or ground state is in some doubt; see the notes after the results.", "values": {"unscreened_plasma_energy_of_free_electrons_eV": 5.13, "least_unscreened_plasma_energy_over_polarisations_eV": 0.15, "polarisation_of_plasmon_and_onset": "across c", "lowest_plasmon_eV": 3.62, "interband_onset_eV": 0.75, "width_of_clear_window_above_plasmon_eV": 0.0, "reflectance_percent": {"450 nm": 51, "550 nm": 37, "633 nm": 30, "650 nm": 29}, "permittivity_at_633_nm": {"ε1": 1.7, "ε2": 5.2}, "dip_in_reflectance": {"wavelength_nm": 680, "reflectance_percent": 27}, "interband_ε2": {"0.5 eV": 0.26, "0.75 eV": 0.69, "1 eV": 1.1, "1.25 eV": 0.37, "1.5 eV": 0.24, "2 eV": 5.2, "3 eV": 1.5, "5 eV": 4.0}, "colour_CIELAB": {"L*": 68, "a*": -4, "b*": -14, "C*": 15}, "sunlight_absorbed_by_an_opaque_piece_percent": 49, "daylight_through_a_10_nm_film_percent": 52, "width_of_hyperbolic_range_eV": 1.38, "absorption_of_a_small_sphere_in_water_um2_per_um3": {"400 to 700 nm": 34, "700 to 1350 nm": 10}, "mean_interband_ε2_from_800_to_2500_nm": 0.58}, "structure": {"cell": {"a": 4.097, "c": 5.506}, "sites": [["Tl", "1a", 0, 0, 0], ["Mn", "1d", 0.5, 0.5, 0.5], ["Se", "1c", 0.5, 0.5, 0], ["F", "2e", 0, 0.5, 0.5]], "relaxed_in": "r²SCAN", "starting_structure": "a calculated one from the Alexandria database"}, "ground_state": {"method": "r²SCAN", "program": "dft", "energy_above_hull_meV_per_atom": 97, "magnetic_order": "antiferromagnetic"}, "notes_on_the_results": {"notes": ["The free electrons' plasma energy is 5.13 eV (6.3 across c and 0.1 along c). The plasmon is given for light polarised across c, where the crystal conducts best. That polarisation's ε₁ first rises through zero at 1.87 eV, but with an ε₂ of 6.4 that is too damped to count as a plasmon. The lowest zero that is sharp, or has little loss, is the plasmon at 3.62 eV. By axis, the lowest plasmons are: 3.62 eV (a zero at 1.87 eV is too damped) across c and none under 8 eV along c.", "Up to 8 eV, the mean ε₂ of the transitions between bands has local peaks of 1.2 at 0.9 eV, 7.8 at 2.3 eV, 4.4 at 4.7 eV and 4.1 at 7.5 eV. For light polarised across c, the ε₂ of the transitions between bands first reaches 1 at 0.75 eV. It is over 1 at the plasmon, so no clear window, in which it would stay under 1, opens there.", "At 633 nm, by axis, ε is 0.06 + 7.8i across c and 5.1 + 0.03i along c. Depending on the polarisation, it reflects 38% across c and 15% along c, a contrast of 23 points.", "Between 0.5 and 5 eV, a small sphere of it in water absorbs with its most prominent peak at 3.01 eV, where its cross-section for each volume is 94 μm² per μm³ and ε is −3.1 + 2.2i for the polarisation that absorbs most. The sphere's plasmon needs ε₁ near −3.5 and a small ε₂.", "From 0.3 eV, the lowest energy that is looked at, to 1.68 eV the crystal is hyperbolic: ε₁ is negative for one polarisation and positive for another, and in both larger in size than ε₂. The loss matters least at 1.32 eV, where ε is −15 + 2.1i across c and 4.7 + 0.05i along c. Its upper end is set by the negative ε₁, and just beyond it ε is −2.7 + 3.0i across c. The next widest such range is from 2.53 to 3.18 eV.", "The remaining notes are on the crystal's structure and ground state.", "Against the structure on which the magnetic orders were first compared, the lowest one's relaxation strains the crystal by up to 1.9%."]}, "run_times": {"this_property": ["r²SCAN single point with independent-particle optics (10 atoms, 486 k-points, 124 bands, k·p interpolation between the k-points, spin-polarised): 78 s on 16 vCPUs (Intel Xeon)."]}}